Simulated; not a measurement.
{"formula": "NbFeRuAl", "space_group": "F-43m", "property": "lattice thermal conductivity", "of": {"temperature_K": 600}, "method": {"name": "the phonons' Boltzmann equation with three-phonon, four-phonon and isotope scattering, and wave-like tunnelling between branches, on forces from r²SCAN", "program": "The DFT code, phono3py 4.13 and FourPhonon 1.3, with our own scripts for the force constants", "known_error": "In our test of r²SCAN near 300 K on 44 crystals that are bonded in three dimensions, it lay typically 13% above single crystals' measured values and 50% above polycrystals', and one in ten was off by a factor of 2."}, "notes": ["Fe and Ru are ordered here on sites with like surroundings, over which a real sample may mix them at random. The conductivity is the ordered model's. Scattering by disorder is left out, so the disordered alloy's may be several times lower, above all where it mixes unlike masses.", "The conductivity is a mean over directions, for the perfect lattice as it is at 0 K, whether or not that survives to this temperature.", "The strongest bonds set the cubic forces' share, which says little of a loosely held atom.", "The carriers' medians are weighted by the heat that each mode carries, and that of the free path needn't be the product of the other two. These medians follow whichever modes still carry the heat, so more scattering can raise them.", "Branches are counted from the lowest at each wavevector.", "The phonons' mesh has 3,375 wavevectors, and a listed mode's share of the heat is that of all its equivalent wavevectors together. The modes nearest Γ also stand for the longer waves that the mesh misses, so their shares, and those of the lowest frequencies, depend on the mesh.", "Tunnelling between branches is in the conductivity, and is left out of the shares of the heat and of the medians. Tunnelling isn't calculated again for any figure in grains, with one isotope or without four-phonon scattering.", "The grains' walls are taken to scatter every phonon.", "Wavevectors q are in the reciprocal axes of the conventional cell.", "The remaining notes are on the crystal's structure and ground state.", "r²SCAN puts the magnetic metals Cr, Fe and Co too low in energy beside many of their compounds, so one that has been made can seem unstable, most of all where that element is among its competing phases.", "In an intermetallic compound, boride, carbide or silicide of a transition metal, the gap in r²SCAN can be too wide as well as too narrow."], "caution": "Some of these results are doubtful; see the notes after them.", "values": {"conductivity_W_per_m_K": 18, "isotopically_pure_conductivity_W_per_m_K": 19, "conductivity_in_100_nm_grains_W_per_m_K": 13, "lattice_thermal_diffusivity_mm2_per_s": 6.3, "isochoric_heat_capacity_MJ_per_m3_K": 2.93, "heat_carriers": {"median_free_path_nm": 36, "median_speed_km_per_s": 3.6, "median_lifetime_ps": 8.3, "percent_of_heat_capacity_that_carries_half_the_heat": 2.8}, "frequency_below_which_heat_is_carried_cm-1": {"50%": 133, "90%": 246}, "percent_of_heat_by_frequency_cm-1": {"0 to 50": 12, "50 to 100": 25, "100 to 150": 24, "150 to 200": 18, "200 to 250": 11, "250 to 300": 8, "over 300": 2}, "percent_of_heat_by_branch": {"1": 22, "2": 24, "3": 33, "4": 1, "5": 2, "6": 2, "7 to 12": 15}, "modes_that_carry_the_most_heat": [{"branch": 3, "at": "q = (1/15, 1/15, 1/15)", "equivalent_wavevectors": 8, "frequency_cm-1": 44, "speed_km_per_s": 6.9, "lifetime_ps": 40, "percent_of_heat": 3.3}, {"branch": 3, "at": "q = (1/5, 1/15, 1/15)", "equivalent_wavevectors": 24, "frequency_cm-1": 84, "speed_km_per_s": 6.5, "lifetime_ps": 19, "percent_of_heat": 3.0}, {"branch": 3, "at": "q = (2/15, 2/15, 0)", "equivalent_wavevectors": 12, "frequency_cm-1": 72, "speed_km_per_s": 6.7, "lifetime_ps": 28, "percent_of_heat": 2.6}, {"branch": 3, "at": "q = (2/15, 0, 0)", "equivalent_wavevectors": 6, "frequency_cm-1": 52, "speed_km_per_s": 6.8, "lifetime_ps": 43, "percent_of_heat": 2.5}, {"branch": 3, "at": "q = (1/3, 1/5, 1/15)", "equivalent_wavevectors": 48, "frequency_cm-1": 142, "speed_km_per_s": 5.5, "lifetime_ps": 9.1, "percent_of_heat": 1.9}, {"branch": 2, "at": "q = (1/15, 1/15, 1/15)", "equivalent_wavevectors": 8, "frequency_cm-1": 26, "speed_km_per_s": 4.0, "lifetime_ps": 53, "percent_of_heat": 1.5}, {"branch": 1, "at": "q = (1/15, 1/15, 1/15)", "equivalent_wavevectors": 8, "frequency_cm-1": 26, "speed_km_per_s": 4.0, "lifetime_ps": 53, "percent_of_heat": 1.5}, {"branch": 1, "at": "q = (1/5, 1/15, 1/15)", "equivalent_wavevectors": 24, "frequency_cm-1": 48, "speed_km_per_s": 3.9, "lifetime_ps": 21, "percent_of_heat": 1.2}], "heat_capacity_weighted_anharmonic_linewidth_percent_of_frequency": 0.54, "cubic_forces_at_classical_thermal_displacements_percent_of_harmonic": 13, "four_phonon_percent_of_heat_carrying_phonons_scattering": 9, "tunnelling_percent_of_conductivity": 1}, "structure": {"cell": {"a": 6.032}, "sites": [["Nb", "4a", 0, 0, 0], ["Fe", "4c", 0.25, 0.25, 0.25], ["Ru", "4d", 0.75, 0.75, 0.75], ["Al", "4b", 0.5, 0.5, 0.5]], "relaxed_in": "r²SCAN", "starting_structure": "a calculated one from the Open Quantum Materials Database"}, "ground_state": {"method": "r²SCAN", "program": "dft", "energy_above_hull_meV_per_atom": 36, "magnetic_order": "none"}, "notes_on_the_results": {"notes": ["The force constants were fitted to the forces in 84 randomly displaced supercells, without the long-range forces of Born charges, which couldn't be calculated.", "The conductivity would be 12% higher without four-phonon scattering, and 4% lower in the relaxation-time approximation.", "Our own correction for the longest sound waves, which phono3py's mesh samples poorly, gives 6% of the conductivity.", "A separate calculation of its harmonic spectrum, by frozen waves, found no imaginary mode at its own wavevectors."]}, "run_times": {"this_property": ["Drawing of randomly displaced supercells: 1 s on 4 vCPUs (Intel Xeon).", "r²SCAN single point, 84 runs: from 14 s (16 atoms, 3×3×3 k-mesh) to 1.9 min (32 atoms, 18 k-points) on 4 vCPUs, summing to 59 min.", "r²SCAN single point, 4 runs (32 atoms): from 19 s (32 k-points) to 25 s (36 k-points) on 16 vCPUs (AMD EPYC), summing to 85 s.", "phono3py and FourPhonon, phonon Boltzmann transport with three-phonon scattering and randomly sampled four-phonon processes, after a fit of force constants to given forces (4 atoms, 3,375 three-phonon q-points): 84 s on 16 vCPUs (Intel Xeon).", "Together these used 4.7 vCPU-hours."]}}